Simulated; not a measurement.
{"formula": "ScRh3", "space_group": "Pm-3m", "property": "relaxed structure and ground state", "method": {"name": "rev-vdW-DF2", "program": "VASP 6.6.1", "in_general": "The crystal is relaxed with density functional theory in VASP, a plane-wave PAW code, using rev-vdW-DF2, a nonlocal van der Waals functional, with spin. DFT starts from a learned potential's guess (PET-MAD or PET-OMat) where that lies near the starting structure, and from the starting structure too where the guess goes far. A few collinear magnetic orders are tried wherever a moment survives, and the relaxation keeps the starting symmetry unless such an order lowers it. All this is at 0 K, for perfectly ordered crystals, without zero-point energy, spin–orbit coupling or a Hubbard U. VASP gives the energies, forces and stresses, and our own optimiser moves the atoms and the cell, with the stress corrected for the finite cutoff."}, "values": {"volume_Å3_per_atom": 14.82, "density_g_per_cm3": 9.91, "formation_energy_eV_per_atom": -0.625, "band_gap_eV": 0.0, "magnetic_order": "none"}, "structure": {"cell": {"a": 3.899}, "sites": [["Sc", "1a", 0, 0, 0], ["Rh", "3c", 0, 0.5, 0.5]], "relaxed_in": "rev-vdW-DF2", "starting_structure": "a measured one from the Crystallography Open Database", "before_relaxation": {"space_group": "Pm-3m", "cell": {"a": 3.9}, "sites": [["Sc", "1a", 0, 0, 0], ["Rh", "3c", 0, 0.5, 0.5]]}}, "measured": ["Measured at an unlisted temperature: a = 3.900 Å (Dwight et al., Acta Crystallographica 14, 75, 1961; COD 2310176). The relaxed volume is 0.1% smaller."], "notes_on_the_results": {"notes": ["Relaxed ScRh₃: space group Pm-3m, 4 atoms in the primitive cell, 14.82 Å³ per atom, 9.91 g/cm³", "Neighbours: Sc has 12 Rh at 2.76 Å [cuboctahedron]. Rh has 4 Sc at 2.76 Å and 8 Rh at 2.76 Å [cuboctahedron]. The shortest Sc–Sc distance is 3.90 Å.", "Formation energy: −0.625 eV per atom, from hcp Sc (space group P6_3/mmc) and fcc Rh (space group Fm-3m).", "Magnetism: no moments. No lower state came from starting with parallel spins.", "Band gap (rev-vdW-DF2): none, so it is a metal. The density of states at the Fermi level, averaged over about 0.1 eV, is 0.95 per eV per atom."]}, "run_times": {"this_calculation": ["VASP, rev-vdW-DF2 single point, 3 runs (4 atoms, light settings): from 17 s (500 k-points) to 30 s (500 k-points, spin-polarised) on 16 vCPUs, summing to 71 s.", "The learned potential PET-OMat, finite-difference Hessian to precondition DFT's relaxation, 2 runs (4 atoms): 17 to 18 s each on 4 vCPUs (AMD EPYC).", "VASP, rev-vdW-DF2 relaxation, 2 runs (4 atoms): 47 s (500 k-points, 2 steps) and 85 s (2,048 k-points, 3 steps) on 16 vCPUs.", "VASP, rev-vdW-DF2 single point with band energies (4 atoms, 686 k-points, bands at 85 k-points): 49 s on 16 vCPUs (AMD EPYC).", "Together these used 70 vCPU-minutes."]}}